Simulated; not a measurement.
{"material": "amorphous Dy₀.₈Be₀.₂O₁.₄ on 4H-SiC", "family": "amorphous insulators on GaN and silicon carbide", "design": {"channel": "4H-SiC", "host": "Dy", "guest": "Be", "share": 0.2, "nitrogen": 0}, "what": "one periodic stack of amorphous Dy₀.₈Be₀.₂O₁.₄ and 4H-SiC(0001), with two interfaces", "formula": "Be8Dy32C120H24O68Si120", "method": "Quenched from the melt with the learned potential PET-MAD, and partly relaxed in r²SCAN (our DFT code) with the channel's inner planes held. The barriers use this stack's line-up, HSE06 edges for the channel, and dielectric-dependent PBE0 edges for the vibrating glass. The channel is two mirrored halves, whose backs are capped with hydrogen and face each other across a gap.", "check_against_measurements": {"summary": "Barriers for holes were compared with 18 photoemission values from three groups, mostly of simple oxides on GaN. A change of insulator within one group's values was 0.63 eV off, against 1.03 eV for predicting no change, but among the metal oxides alone it was hardly better than predicting no change. Barriers for electrons failed the same check (1.6 eV off, no better than no change), and oxynitrides, the interface's own dipole and the other properties are unchecked.", "properties": {"barrier for holes": {"bar": "missed, with an error in a change of 0.63 eV, where 0.5 was allowed and predicting no change gives 1.03", "least_change_taken_as_resolved": "0.65 eV"}}, "failed": {"barrier for electrons": "an error in a change of 1.63 eV, against a bar of 0.50 and 1.60 for predicting no change"}}, "known_limit": "Against 12 measured cases on GaN and SiC, ten of this method's conduction edges were within about 0.8 eV, as often high as low. MgO's was about 3 eV too low, and that of an oxide of Al and Ti 1.5 eV too high. So a change in the barrier for electrons between insulators was no better than predicting none. Where our DFT code holds a lanthanide's 4f shell in the core, it uses pslibrary's PAW files with an added f projector. That projector was set by agreement with VASP, so a repeat in VASP isn't wholly independent.", "caveats": ["The learned potential treated Dy as Y. DFT has Dy with its 4f shell in the core, so the edges leave out any 4f levels.", "By our own rule, a cell is partly crystallised if its cations' strongest Bragg peak is over half a perfect crystal's. Glassy ones have 0.15 to 0.4 of it, and some lie between.", "The hybrid's gaps of these glasses can miss those of real films by about 2 eV either way. Silica's is 9.9 eV against a measured 8.9 (Afanas'ev and Stesmans, 2000), and MgO's barriers on GaN are 2.3 eV for holes and 0.1 for electrons, against a measured 1.2 and 2.8 (Supardan and colleagues, 2019)."], "quench_ps": 13.8, "partly_crystallised": false, "strongest_bragg_peak_of_the_cations": 0.32, "barriers_ev": {"electrons": -0.467, "holes": 3.073}, "r2scan_gap_at_one_k_point_ev": 1.889, "largest_force_left_ev_angstrom": 0.074, "structure_from_learned_potential": {"lattice_angstrom": [[9.228, 5.328, 0.0], [-9.228, 5.328, 0.0], [0.0, 0.0, 44.767]], "sites_fractional": [["Si", 0.9977, 0.5045, 0.6118], ["Si", 0.1709, 0.8352, 0.611], ["Si", 0.009, 0.0014, 0.6111], ["Si", 0.1695, 0.3341, 0.6112], ["Si", 0.3306, 0.6606, 0.6116], ["Si", 0.3373, 0.167, 0.6097], ["Si", 0.4988, 0.4971, 0.6143], ["Si", 0.6693, 0.8331, 0.6154], ["Si", 0.5037, 0.9998, 0.6129], ["Si", 0.6672, 0.3366, 0.6126], ["Si", 0.8386, 0.6707, 0.613], ["Si", 0.8362, 0.1693, 0.6135], ["C", 0.1675, 0.6673, 0.5977], ["C", 0.3385, 0.0003, 0.5974], ["C", 0.17, 0.1684, 0.5968], ["C", 0.336, 0.4986, 0.5977], ["C", 0.5022, 0.8315, 0.5995], ["C", 0.5017, 0.3353, 0.5979], ["C", 0.6672, 0.6666, 0.6002], ["C", 0.8367, 0.0006, 0.6002], ["C", 0.6696, 0.1682, 0.5989], ["C", 0.8321, 0.5022, 0.5978], ["C", 0.0035, 0.834, 0.5972], ["C", 0.0009, 0.3355, 0.5989], ["Si", 0.1666, 0.6668, 0.5558], ["Si", 0.3345, 0.9998, 0.5556], ["Si", 0.167, 0.167, 0.5553], ["Si", 0.3343, 0.4997, 0.5559], ["Si", 0.5007, 0.833, 0.5567], ["Si", 0.5005, 0.3343, 0.5559], ["Si", 0.6663, 0.6666, 0.557], ["Si", 0.8333, 0.9998, 0.5568], ["Si", 0.6672, 0.167, 0.5564], ["Si", 0.8328, 0.5005, 0.556], ["Si", 0.0002, 0.8331, 0.5556], ["Si", 0.9997, 0.3335, 0.5563], ["C", 0.1667, 0.5, 0.542], ["C", 0.3333, 0.8333, 0.542], ["C", 0.1667, 1.0, 0.542], ["C", 0.3333, 0.3333, 0.542], ["C", 0.5, 0.6667, 0.542], ["C", 0.5, 0.1667, 0.542], ["C", 0.6667, 0.5, 0.542], ["C", 0.8333, 0.8333, 0.542], ["C", 0.6667, 1.0, 0.542], ["C", 0.8333, 0.3333, 0.542], ["C", 0.0, 0.6667, 0.542], ["C", 0.0, 0.1667, 0.542], ["Si", 0.1667, 0.5, 0.4997], ["Si", 0.3333, 0.8333, 0.4997], ["Si", 0.1667, 1.0, 0.4997], ["Si", 0.3333, 0.3333, 0.4997], ["Si", 0.5, 0.6667, 0.4997], ["Si", 0.5, 0.1667, 0.4997], ["Si", 0.6667, 0.5, 0.4997], ["Si", 0.8333, 0.8333, 0.4997], ["Si", 0.6667, 1.0, 0.4997], ["Si", 0.8333, 0.3333, 0.4997], ["Si", 0.0, 0.6667, 0.4997], ["Si", 0.0, 0.1667, 0.4997], ["C", 0.1667, 0.6667, 0.4856], ["C", 0.3333, 0.0, 0.4856], ["C", 0.1667, 0.1667, 0.4856], ["C", 0.3333, 0.5, 0.4856], ["C", 0.5, 0.8333, 0.4856], ["C", 0.5, 0.3333, 0.4856], ["C", 0.6667, 0.6667, 0.4856], ["C", 0.8333, 0.0, 0.4856], ["C", 0.6667, 0.1667, 0.4856], ["C", 0.8333, 0.5, 0.4856], ["C", 0.0, 0.8333, 0.4856], ["C", 0.0, 0.3333, 0.4856], ["Si", 0.1667, 0.6667, 0.4434], ["Si", 0.3333, 0.0, 0.4434], ["Si", 0.1667, 0.1667, 0.4434], ["Si", 0.3333, 0.5, 0.4434], ["Si", 0.5, 0.8333, 0.4434], ["Si", 0.5, 0.3333, 0.4434], ["Si", 0.6667, 0.6667, 0.4434], ["Si", 0.8333, 0.0, 0.4434], ["Si", 0.6667, 0.1667, 0.4434], ["Si", 0.8333, 0.5, 0.4434], ["Si", 0.0, 0.8333, 0.4434], ["Si", 0.0, 0.3333, 0.4434], ["C", 1.0, 0.5, 0.4295], ["C", 0.1667, 0.8333, 0.4295], ["C", 0.0, 0.0, 0.4295], ["C", 0.1667, 0.3333, 0.4295], ["C", 0.3333, 0.6667, 0.4295], ["C", 0.3333, 0.1667, 0.4295], ["C", 0.5, 0.5, 0.4295], ["C", 0.6667, 0.8333, 0.4295], ["C", 0.5, 1.0, 0.4295], ["C", 0.6667, 0.3333, 0.4295], ["C", 0.8333, 0.6667, 0.4295], ["C", 0.8333, 0.1667, 0.4295], ["Si", 1.0, 0.5, 0.3872], ["Si", 0.1667, 0.8333, 0.3872], ["Si", 0.0, 0.0, 0.3872], ["Si", 0.1667, 0.3333, 0.3872], ["Si", 0.3333, 0.6667, 0.3872], ["Si", 0.3333, 0.1667, 0.3872], ["Si", 0.5, 0.5, 0.3872], ["Si", 0.6667, 0.8333, 0.3872], ["Si", 0.5, 1.0, 0.3872], ["Si", 0.6667, 0.3333, 0.3872], ["Si", 0.8333, 0.6667, 0.3872], ["Si", 0.8333, 0.1667, 0.3872], ["C", 0.1667, 0.6667, 0.3731], ["C", 0.3333, 0.0, 0.3731], ["C", 0.1667, 0.1667, 0.3731], ["C", 0.3333, 0.5, 0.3731], ["C", 0.5, 0.8333, 0.3731], ["C", 0.5, 0.3333, 0.3731], ["C", 0.6667, 0.6667, 0.3731], ["C", 0.8333, 0.0, 0.3731], ["C", 0.6667, 0.1667, 0.3731], ["C", 0.8333, 0.5, 0.3731], ["C", 0.0, 0.8333, 0.3731], ["C", 0.0, 0.3333, 0.3731], ["H", 0.1667, 0.6667, 0.3492], ["H", 0.3333, 0.0, 0.3492], ["H", 0.1667, 0.1667, 0.3492], ["H", 0.3333, 0.5, 0.3492], ["H", 0.5, 0.8333, 0.3492], ["H", 0.5, 0.3333, 0.3492], ["H", 0.6667, 0.6667, 0.3492], ["H", 0.8333, 0.0, 0.3492], ["H", 0.6667, 0.1667, 0.3492], ["H", 0.8333, 0.5, 0.3492], ["H", 0.0, 0.8333, 0.3492], ["H", 0.0, 0.3333, 0.3492], ["Si", 0.9989, 0.5073, 0.9989], ["Si", 0.1704, 0.8395, 0.9995], ["Si", 0.9972, 0.0029, 0.9993], ["Si", 0.1683, 0.3344, 0.0003], ["Si", 0.3309, 0.6679, 0.9979], ["Si", 0.3374, 0.1721, 0.0003], ["Si", 0.4961, 0.5013, 0.9999], ["Si", 0.6659, 0.8355, 0.9979], ["Si", 0.5019, 0.0064, 0.0006], ["Si", 0.6687, 0.3415, 0.0004], ["Si", 0.8278, 0.6683, 0.9998], ["Si", 0.8342, 0.1745, 0.0005], ["C", 0.1675, 0.6712, 0.0132], ["C", 0.3344, 0.004, 0.0143], ["C", 0.1665, 0.1669, 0.0137], ["C", 0.3313, 0.5035, 0.0139], ["C", 0.4988, 0.835, 0.0124], ["C", 0.5005, 0.3376, 0.0147], ["C", 0.664, 0.6698, 0.0138], ["C", 0.8316, 0.003, 0.0134], ["C", 0.6672, 0.1722, 0.0144], ["C", 0.8348, 0.5062, 0.0142], ["C", 0.9995, 0.8359, 0.0126], ["C", 0.0025, 0.3402, 0.0135], ["Si", 0.167, 0.6673, 0.0557], ["Si", 0.3334, 0.0005, 0.0563], ["Si", 0.1665, 0.1666, 0.056], ["Si", 0.3329, 0.501, 0.056], ["Si", 0.4998, 0.8331, 0.0554], ["Si", 0.5, 0.3341, 0.0563], ["Si", 0.6661, 0.6673, 0.0559], ["Si", 0.8328, 0.0001, 0.0558], ["Si", 0.6667, 0.1675, 0.0563], ["Si", 0.8338, 0.5012, 0.0562], ["Si", 0.9999, 0.8337, 0.0557], ["Si", 0.0006, 0.3349, 0.0559], ["C", 0.1667, 0.5, 0.0702], ["C", 0.3333, 0.8333, 0.0702], ["C", 0.1667, 1.0, 0.0702], ["C", 0.3333, 0.3333, 0.0702], ["C", 0.5, 0.6667, 0.0702], ["C", 0.5, 0.1667, 0.0702], ["C", 0.6667, 0.5, 0.0702], ["C", 0.8333, 0.8333, 0.0702], ["C", 0.6667, 1.0, 0.0702], ["C", 0.8333, 0.3333, 0.0702], ["C", 0.0, 0.6667, 0.0702], ["C", 0.0, 0.1667, 0.0702], ["Si", 0.1667, 0.5, 0.1125], ["Si", 0.3333, 0.8333, 0.1125], ["Si", 0.1667, 1.0, 0.1125], ["Si", 0.3333, 0.3333, 0.1125], ["Si", 0.5, 0.6667, 0.1125], ["Si", 0.5, 0.1667, 0.1125], ["Si", 0.6667, 0.5, 0.1125], ["Si", 0.8333, 0.8333, 0.1125], ["Si", 0.6667, 1.0, 0.1125], ["Si", 0.8333, 0.3333, 0.1125], ["Si", 0.0, 0.6667, 0.1125], ["Si", 0.0, 0.1667, 0.1125], ["C", 0.1667, 0.6667, 0.1266], ["C", 0.3333, 0.0, 0.1266], ["C", 0.1667, 0.1667, 0.1266], ["C", 0.3333, 0.5, 0.1266], ["C", 0.5, 0.8333, 0.1266], ["C", 0.5, 0.3333, 0.1266], ["C", 0.6667, 0.6667, 0.1266], ["C", 0.8333, 0.0, 0.1266], ["C", 0.6667, 0.1667, 0.1266], ["C", 0.8333, 0.5, 0.1266], ["C", 0.0, 0.8333, 0.1266], ["C", 0.0, 0.3333, 0.1266], ["Si", 0.1667, 0.6667, 0.1687], ["Si", 0.3333, 0.0, 0.1687], ["Si", 0.1667, 0.1667, 0.1687], ["Si", 0.3333, 0.5, 0.1687], ["Si", 0.5, 0.8333, 0.1687], ["Si", 0.5, 0.3333, 0.1687], ["Si", 0.6667, 0.6667, 0.1687], ["Si", 0.8333, 0.0, 0.1687], ["Si", 0.6667, 0.1667, 0.1687], ["Si", 0.8333, 0.5, 0.1687], ["Si", 0.0, 0.8333, 0.1687], ["Si", 0.0, 0.3333, 0.1687], ["C", 1.0, 0.5, 0.1827], ["C", 0.1667, 0.8333, 0.1827], ["C", 0.0, 0.0, 0.1827], ["C", 0.1667, 0.3333, 0.1827], ["C", 0.3333, 0.6667, 0.1827], ["C", 0.3333, 0.1667, 0.1827], ["C", 0.5, 0.5, 0.1827], ["C", 0.6667, 0.8333, 0.1827], ["C", 0.5, 1.0, 0.1827], ["C", 0.6667, 0.3333, 0.1827], ["C", 0.8333, 0.6667, 0.1827], ["C", 0.8333, 0.1667, 0.1827], ["Si", 1.0, 0.5, 0.225], ["Si", 0.1667, 0.8333, 0.225], ["Si", 0.0, 0.0, 0.225], ["Si", 0.1667, 0.3333, 0.225], ["Si", 0.3333, 0.6667, 0.225], ["Si", 0.3333, 0.1667, 0.225], ["Si", 0.5, 0.5, 0.225], ["Si", 0.6667, 0.8333, 0.225], ["Si", 0.5, 1.0, 0.225], ["Si", 0.6667, 0.3333, 0.225], ["Si", 0.8333, 0.6667, 0.225], ["Si", 0.8333, 0.1667, 0.225], ["C", 0.1667, 0.6667, 0.2391], ["C", 0.3333, 0.0, 0.2391], ["C", 0.1667, 0.1667, 0.2391], ["C", 0.3333, 0.5, 0.2391], ["C", 0.5, 0.8333, 0.2391], ["C", 0.5, 0.3333, 0.2391], ["C", 0.6667, 0.6667, 0.2391], ["C", 0.8333, 0.0, 0.2391], ["C", 0.6667, 0.1667, 0.2391], ["C", 0.8333, 0.5, 0.2391], ["C", 0.0, 0.8333, 0.2391], ["C", 0.0, 0.3333, 0.2391], ["H", 0.1667, 0.6667, 0.263], ["H", 0.3333, 0.0, 0.263], ["H", 0.1667, 0.1667, 0.263], ["H", 0.3333, 0.5, 0.263], ["H", 0.5, 0.8333, 0.263], ["H", 0.5, 0.3333, 0.263], ["H", 0.6667, 0.6667, 0.263], ["H", 0.8333, 0.0, 0.263], ["H", 0.6667, 0.1667, 0.263], ["H", 0.8333, 0.5, 0.263], ["H", 0.0, 0.8333, 0.263], ["H", 0.0, 0.3333, 0.263], ["O", 0.6436, 0.9974, 0.8155], ["O", 0.4387, 0.729, 0.8108], ["Dy", 0.2457, 0.5541, 0.7873], ["Be", 0.2065, 0.674, 0.7331], ["Dy", 0.2053, 0.1777, 0.805], ["Dy", 0.898, 0.0269, 0.6801], ["O", 0.1569, 0.7977, 0.7408], ["O", 0.191, 0.9669, 0.8171], ["Dy", 0.9907, 0.7301, 0.9322], ["Be", 0.0451, 0.8167, 0.814], ["Dy", 0.0329, 0.7528, 0.6877], ["O", 0.1152, 0.3349, 0.8132], ["O", 0.3175, 0.6641, 0.9602], ["O", 0.8776, 0.0659, 0.8554], ["O", 0.8519, 0.6862, 0.6492], ["O", 0.1985, 0.6656, 0.6981], ["O", 0.6363, 0.0732, 0.9089], ["O", 0.9918, 0.5176, 0.6478], ["O", 0.6738, 0.8097, 0.7756], ["Dy", 0.5807, 0.9337, 0.7495], ["Dy", 0.1959, 0.9589, 0.87], ["O", 0.165, 0.7099, 0.7985], ["O", 0.9995, 0.0963, 0.7768], ["Be", 0.6201, 0.8364, 0.8087], ["Be", 0.0991, 0.7567, 0.7725], ["Dy", 0.6704, 0.1928, 0.6784], ["O", 0.5111, 0.9974, 0.6496], ["O", 0.4864, 0.4999, 0.9641], ["O", 0.6756, 0.7584, 0.8322], ["O", 0.8364, 0.1857, 0.9644], ["O", 0.6251, 0.7506, 0.8943], ["O", 0.8847, 0.8448, 0.7045], ["Dy", 0.879, 0.884, 0.7521], ["Dy", 0.537, 0.2069, 0.9332], ["Dy", 0.0825, 0.2899, 0.8657], ["O", 0.8368, 0.1694, 0.6511], ["O", 0.4281, 0.503, 0.7602], ["O", 0.8003, 0.0296, 0.7275], ["Dy", 0.0911, 0.4463, 0.6772], ["Be", 0.195, 0.0072, 0.659], ["O", 0.4996, 0.0139, 0.9639], ["O", 0.6704, 0.8378, 0.961], ["O", 0.1805, 0.8456, 0.9623], ["O", 0.1766, 0.8556, 0.6476], ["O", 0.3286, 0.0381, 0.9093], ["Dy", 0.3738, 0.9004, 0.8151], ["Dy", 0.8013, 0.0313, 0.9339], ["O", 0.2239, 0.183, 0.8579], ["O", 0.1382, 0.6859, 0.9056], ["Dy", 0.9725, 0.2496, 0.7401], ["O", 0.0389, 0.2355, 0.9119], ["O", 0.3661, 0.7115, 0.7476], ["O", 0.8267, 0.5787, 0.7077], ["Dy", 0.8519, 0.4698, 0.7429], ["Dy", 0.469, 0.3221, 0.8593], ["O", 0.3267, 0.1531, 0.6462], ["Dy", 0.459, 0.664, 0.858], ["O", 0.4957, 0.1356, 0.8409], ["O", 0.0014, 0.5217, 0.9619], ["O", 0.4391, 0.2964, 0.7193], ["Dy", 0.3586, 0.8603, 0.9321], ["Dy", 0.8795, 0.1649, 0.8085], ["Dy", 0.4343, 0.8005, 0.6799], ["O", 0.8179, 0.6245, 0.8963], ["Dy", 0.3067, 0.2841, 0.6807], ["O", 0.6748, 0.8353, 0.6531], ["O", 0.8, 0.2601, 0.7748], ["O", 0.6601, 0.3364, 0.6488], ["Dy", 0.864, 0.53, 0.8581], ["Dy", 0.1702, 0.1381, 0.9333], ["O", 0.23, 0.526, 0.881], ["O", 0.1749, 0.3279, 0.9636], ["O", 0.979, 0.7617, 0.8455], ["O", 0.8676, 0.3185, 0.852], ["Dy", 0.5964, 0.2454, 0.7942], ["O", 0.2011, 0.0187, 0.6942], ["O", 0.0391, 0.0073, 0.6476], ["O", 0.3827, 0.232, 0.776], ["O", 0.5264, 0.377, 0.9043], ["O", 0.9916, 0.0056, 0.9621], ["O", 0.3455, 0.1755, 0.9636], ["O", 0.9633, 0.7684, 0.7826], ["Dy", 0.8326, 0.8364, 0.8693], ["O", 0.0252, 0.9317, 0.9022], ["O", 0.4641, 0.0251, 0.7731], ["O", 0.3146, 0.6406, 0.6477], ["Be", 0.4686, 0.3685, 0.7516], ["O", 0.864, 0.3249, 0.7085], ["Dy", 0.6762, 0.1041, 0.8627], ["Dy", 0.132, 0.4633, 0.9353], ["Be", 0.2249, 0.6695, 0.8807], ["O", 0.4251, 0.469, 0.8327], ["O", 0.6746, 0.4441, 0.8301], ["Dy", 0.6023, 0.5754, 0.7985], ["O", 0.1735, 0.335, 0.6477], ["O", 0.5045, 0.0095, 0.7108], ["O", 0.8156, 0.6667, 0.9629], ["O", 0.3423, 0.8079, 0.8646], ["O", 0.4917, 0.4843, 0.6515], ["O", 0.6458, 0.4376, 0.7657], ["O", 0.5334, 0.6919, 0.7093], ["Be", 0.4481, 0.6267, 0.738], ["Dy", 0.6309, 0.5959, 0.9294], ["O", 0.0943, 0.2466, 0.7025], ["Dy", 0.6803, 0.6359, 0.6821], ["Dy", 0.3425, 0.0549, 0.7325], ["O", 0.087, 0.5032, 0.7492], ["O", 0.6734, 0.3545, 0.9645]]}, "structure_after_r2scan": {"lattice_angstrom": [[9.228, 5.328, 0.0], [-9.228, 5.328, 0.0], [0.0, 0.0, 44.767]], "sites_fractional": [["Si", 0.9973, 0.503, 0.6122], ["Si", 0.1692, 0.8319, 0.6107], ["Si", 0.0081, 0.999, 0.6115], ["Si", 0.1695, 0.3318, 0.6116], ["Si", 0.3286, 0.6576, 0.611], ["Si", 0.3353, 0.1631, 0.6101], ["Si", 0.4967, 0.4933, 0.6145], ["Si", 0.667, 0.8294, 0.6154], ["Si", 0.5014, 0.9958, 0.6127], ["Si", 0.6659, 0.3333, 0.613], ["Si", 0.8368, 0.6672, 0.6128], ["Si", 0.8352, 0.1666, 0.614], ["C", 0.166, 0.6649, 0.5975], ["C", 0.3368, 0.9974, 0.5974], ["C", 0.169, 0.166, 0.5972], ["C", 0.3349, 0.4959, 0.5976], ["C", 0.5007, 0.8286, 0.5994], ["C", 0.5002, 0.3317, 0.5983], ["C", 0.6658, 0.6636, 0.6005], ["C", 0.8355, 0.9981, 0.6008], ["C", 0.6684, 0.1654, 0.5993], ["C", 0.8313, 0.4992, 0.5981], ["C", 0.0017, 0.8316, 0.5974], ["C", 0.0005, 0.3336, 0.5995], ["Si", 0.1662, 0.6664, 0.5557], ["Si", 0.3343, 0.9994, 0.5556], ["Si", 0.167, 0.1667, 0.5555], ["Si", 0.3341, 0.4991, 0.5559], ["Si", 0.5005, 0.8323, 0.5565], ["Si", 0.5001, 0.3336, 0.5561], ["Si", 0.6658, 0.6659, 0.557], ["Si", 0.8333, 0.9993, 0.5569], ["Si", 0.6671, 0.1666, 0.5565], ["Si", 0.8327, 0.4999, 0.5561], ["Si", 0.0, 0.8328, 0.5557], ["Si", 0.9997, 0.3334, 0.5565], ["C", 0.1667, 0.5, 0.542], ["C", 0.3333, 0.8333, 0.542], ["C", 0.1667, 1.0, 0.542], ["C", 0.3333, 0.3333, 0.542], ["C", 0.5, 0.6667, 0.542], ["C", 0.5, 0.1667, 0.542], ["C", 0.6667, 0.5, 0.542], ["C", 0.8333, 0.8333, 0.542], ["C", 0.6667, 1.0, 0.542], ["C", 0.8333, 0.3333, 0.542], ["C", 0.0, 0.6667, 0.542], ["C", 0.0, 0.1667, 0.542], ["Si", 0.1667, 0.5, 0.4997], ["Si", 0.3333, 0.8333, 0.4997], ["Si", 0.1667, 1.0, 0.4997], ["Si", 0.3333, 0.3333, 0.4997], ["Si", 0.5, 0.6667, 0.4997], ["Si", 0.5, 0.1667, 0.4997], ["Si", 0.6667, 0.5, 0.4997], ["Si", 0.8333, 0.8333, 0.4997], ["Si", 0.6667, 1.0, 0.4997], ["Si", 0.8333, 0.3333, 0.4997], ["Si", 0.0, 0.6667, 0.4997], ["Si", 0.0, 0.1667, 0.4997], ["C", 0.1667, 0.6667, 0.4856], ["C", 0.3333, 0.0, 0.4856], ["C", 0.1667, 0.1667, 0.4856], ["C", 0.3333, 0.5, 0.4856], ["C", 0.5, 0.8333, 0.4856], ["C", 0.5, 0.3333, 0.4856], ["C", 0.6667, 0.6667, 0.4856], ["C", 0.8333, 0.0, 0.4856], ["C", 0.6667, 0.1667, 0.4856], ["C", 0.8333, 0.5, 0.4856], ["C", 0.0, 0.8333, 0.4856], ["C", 0.0, 0.3333, 0.4856], ["Si", 0.1667, 0.6667, 0.4434], ["Si", 0.3333, 0.0, 0.4434], ["Si", 0.1667, 0.1667, 0.4434], ["Si", 0.3333, 0.5, 0.4434], ["Si", 0.5, 0.8333, 0.4434], ["Si", 0.5, 0.3333, 0.4434], ["Si", 0.6667, 0.6667, 0.4434], ["Si", 0.8333, 0.0, 0.4434], ["Si", 0.6667, 0.1667, 0.4434], ["Si", 0.8333, 0.5, 0.4434], ["Si", 0.0, 0.8333, 0.4434], ["Si", 0.0, 0.3333, 0.4434], ["C", 1.0, 0.5, 0.4295], ["C", 0.1667, 0.8333, 0.4295], ["C", 0.0, 0.0, 0.4295], ["C", 0.1667, 0.3333, 0.4295], ["C", 0.3333, 0.6667, 0.4295], ["C", 0.3333, 0.1667, 0.4295], ["C", 0.5, 0.5, 0.4295], ["C", 0.6667, 0.8333, 0.4295], ["C", 0.5, 1.0, 0.4295], ["C", 0.6667, 0.3333, 0.4295], ["C", 0.8333, 0.6667, 0.4295], ["C", 0.8333, 0.1667, 0.4295], ["Si", 1.0, 0.5, 0.3872], ["Si", 0.1667, 0.8333, 0.3872], ["Si", 0.0, 0.0, 0.3872], ["Si", 0.1667, 0.3333, 0.3872], ["Si", 0.3333, 0.6667, 0.3872], ["Si", 0.3333, 0.1667, 0.3872], ["Si", 0.5, 0.5, 0.3872], ["Si", 0.6667, 0.8333, 0.3872], ["Si", 0.5, 1.0, 0.3872], ["Si", 0.6667, 0.3333, 0.3872], ["Si", 0.8333, 0.6667, 0.3872], ["Si", 0.8333, 0.1667, 0.3872], ["C", 0.1667, 0.6667, 0.3731], ["C", 0.3333, 0.0, 0.3731], ["C", 0.1667, 0.1667, 0.3731], ["C", 0.3333, 0.5, 0.3731], ["C", 0.5, 0.8333, 0.3731], ["C", 0.5, 0.3333, 0.3731], ["C", 0.6667, 0.6667, 0.3731], ["C", 0.8333, 0.0, 0.3731], ["C", 0.6667, 0.1667, 0.3731], ["C", 0.8333, 0.5, 0.3731], ["C", 0.0, 0.8333, 0.3731], ["C", 0.0, 0.3333, 0.3731], ["H", 0.1667, 0.6667, 0.3492], ["H", 0.3333, 0.0, 0.3492], ["H", 0.1667, 0.1667, 0.3492], ["H", 0.3333, 0.5, 0.3492], ["H", 0.5, 0.8333, 0.3492], ["H", 0.5, 0.3333, 0.3492], ["H", 0.6667, 0.6667, 0.3492], ["H", 0.8333, 0.0, 0.3492], ["H", 0.6667, 0.1667, 0.3492], ["H", 0.8333, 0.5, 0.3492], ["H", 0.0, 0.8333, 0.3492], ["H", 0.0, 0.3333, 0.3492], ["Si", 0.9983, 0.5038, 0.999], ["Si", 0.1697, 0.8368, 0.9994], ["Si", 0.9963, 0.0004, 0.9997], ["Si", 0.1681, 0.3308, 0.0004], ["Si", 0.329, 0.6635, 0.9986], ["Si", 0.3368, 0.1692, 0.0003], ["Si", 0.4949, 0.5004, 0.9999], ["Si", 0.6642, 0.834, 0.9986], ["Si", 0.4994, 0.0019, 0.0013], ["Si", 0.6664, 0.3409, 0.9996], ["Si", 0.8278, 0.6671, 0.9998], ["Si", 0.8325, 0.1724, 0.0001], ["C", 0.1659, 0.6685, 0.0132], ["C", 0.333, 0.0015, 0.0145], ["C", 0.1661, 0.1642, 0.0138], ["C", 0.3301, 0.5004, 0.0142], ["C", 0.4969, 0.8318, 0.013], ["C", 0.4993, 0.3362, 0.0144], ["C", 0.6638, 0.6682, 0.0137], ["C", 0.8311, 0.0023, 0.0134], ["C", 0.6658, 0.1712, 0.0138], ["C", 0.8335, 0.5035, 0.0137], ["C", 0.9991, 0.8339, 0.0126], ["C", 0.0015, 0.3372, 0.0132], ["Si", 0.1666, 0.6668, 0.0558], ["Si", 0.3329, 0.0001, 0.0564], ["Si", 0.1666, 0.166, 0.0561], ["Si", 0.3327, 0.5003, 0.0561], ["Si", 0.4992, 0.8323, 0.0558], ["Si", 0.4999, 0.3337, 0.0562], ["Si", 0.6661, 0.6669, 0.0559], ["Si", 0.8328, 0.0002, 0.0558], ["Si", 0.6665, 0.1677, 0.0561], ["Si", 0.8334, 0.5005, 0.056], ["Si", 0.9999, 0.8332, 0.0557], ["Si", 0.0005, 0.3344, 0.0558], ["C", 0.1667, 0.5, 0.0702], ["C", 0.3333, 0.8333, 0.0702], ["C", 0.1667, 1.0, 0.0702], ["C", 0.3333, 0.3333, 0.0702], ["C", 0.5, 0.6667, 0.0702], ["C", 0.5, 0.1667, 0.0702], ["C", 0.6667, 0.5, 0.0702], ["C", 0.8333, 0.8333, 0.0702], ["C", 0.6667, 1.0, 0.0702], ["C", 0.8333, 0.3333, 0.0702], ["C", 0.0, 0.6667, 0.0702], ["C", 0.0, 0.1667, 0.0702], ["Si", 0.1667, 0.5, 0.1125], ["Si", 0.3333, 0.8333, 0.1125], ["Si", 0.1667, 1.0, 0.1125], ["Si", 0.3333, 0.3333, 0.1125], ["Si", 0.5, 0.6667, 0.1125], ["Si", 0.5, 0.1667, 0.1125], ["Si", 0.6667, 0.5, 0.1125], ["Si", 0.8333, 0.8333, 0.1125], ["Si", 0.6667, 1.0, 0.1125], ["Si", 0.8333, 0.3333, 0.1125], ["Si", 0.0, 0.6667, 0.1125], ["Si", 0.0, 0.1667, 0.1125], ["C", 0.1667, 0.6667, 0.1266], ["C", 0.3333, 0.0, 0.1266], ["C", 0.1667, 0.1667, 0.1266], ["C", 0.3333, 0.5, 0.1266], ["C", 0.5, 0.8333, 0.1266], ["C", 0.5, 0.3333, 0.1266], ["C", 0.6667, 0.6667, 0.1266], ["C", 0.8333, 0.0, 0.1266], ["C", 0.6667, 0.1667, 0.1266], ["C", 0.8333, 0.5, 0.1266], ["C", 0.0, 0.8333, 0.1266], ["C", 0.0, 0.3333, 0.1266], ["Si", 0.1667, 0.6667, 0.1687], ["Si", 0.3333, 0.0, 0.1687], ["Si", 0.1667, 0.1667, 0.1687], ["Si", 0.3333, 0.5, 0.1687], ["Si", 0.5, 0.8333, 0.1687], ["Si", 0.5, 0.3333, 0.1687], ["Si", 0.6667, 0.6667, 0.1687], ["Si", 0.8333, 0.0, 0.1687], ["Si", 0.6667, 0.1667, 0.1687], ["Si", 0.8333, 0.5, 0.1687], ["Si", 0.0, 0.8333, 0.1687], ["Si", 0.0, 0.3333, 0.1687], ["C", 1.0, 0.5, 0.1827], ["C", 0.1667, 0.8333, 0.1827], ["C", 0.0, 0.0, 0.1827], ["C", 0.1667, 0.3333, 0.1827], ["C", 0.3333, 0.6667, 0.1827], ["C", 0.3333, 0.1667, 0.1827], ["C", 0.5, 0.5, 0.1827], ["C", 0.6667, 0.8333, 0.1827], ["C", 0.5, 1.0, 0.1827], ["C", 0.6667, 0.3333, 0.1827], ["C", 0.8333, 0.6667, 0.1827], ["C", 0.8333, 0.1667, 0.1827], ["Si", 1.0, 0.5, 0.225], ["Si", 0.1667, 0.8333, 0.225], ["Si", 0.0, 0.0, 0.225], ["Si", 0.1667, 0.3333, 0.225], ["Si", 0.3333, 0.6667, 0.225], ["Si", 0.3333, 0.1667, 0.225], ["Si", 0.5, 0.5, 0.225], ["Si", 0.6667, 0.8333, 0.225], ["Si", 0.5, 1.0, 0.225], ["Si", 0.6667, 0.3333, 0.225], ["Si", 0.8333, 0.6667, 0.225], ["Si", 0.8333, 0.1667, 0.225], ["C", 0.1667, 0.6667, 0.2391], ["C", 0.3333, 0.0, 0.2391], ["C", 0.1667, 0.1667, 0.2391], ["C", 0.3333, 0.5, 0.2391], ["C", 0.5, 0.8333, 0.2391], ["C", 0.5, 0.3333, 0.2391], ["C", 0.6667, 0.6667, 0.2391], ["C", 0.8333, 0.0, 0.2391], ["C", 0.6667, 0.1667, 0.2391], ["C", 0.8333, 0.5, 0.2391], ["C", 0.0, 0.8333, 0.2391], ["C", 0.0, 0.3333, 0.2391], ["H", 0.1667, 0.6667, 0.263], ["H", 0.3333, 0.0, 0.263], ["H", 0.1667, 0.1667, 0.263], ["H", 0.3333, 0.5, 0.263], ["H", 0.5, 0.8333, 0.263], ["H", 0.5, 0.3333, 0.263], ["H", 0.6667, 0.6667, 0.263], ["H", 0.8333, 0.0, 0.263], ["H", 0.6667, 0.1667, 0.263], ["H", 0.8333, 0.5, 0.263], ["H", 0.0, 0.8333, 0.263], ["H", 0.0, 0.3333, 0.263], ["O", 0.6335, 0.9581, 0.8173], ["O", 0.4307, 0.6901, 0.811], ["Dy", 0.2331, 0.524, 0.7876], ["Be", 0.2012, 0.6495, 0.733], ["Dy", 0.2, 0.1465, 0.8055], ["Dy", 0.8877, 0.0074, 0.6803], ["O", 0.1575, 0.7771, 0.7409], ["O", 0.1895, 0.936, 0.818], ["Dy", 0.9926, 0.703, 0.9334], ["Be", 0.0472, 0.7799, 0.8141], ["Dy", 0.0278, 0.7302, 0.6858], ["O", 0.1033, 0.2997, 0.813], ["O", 0.3132, 0.6532, 0.961], ["O", 0.87, 0.0307, 0.8561], ["O", 0.8488, 0.6795, 0.6493], ["O", 0.1939, 0.6411, 0.6982], ["O", 0.6233, 0.0394, 0.9096], ["O", 0.9918, 0.5164, 0.6486], ["O", 0.6685, 0.7798, 0.7761], ["Dy", 0.5723, 0.8989, 0.7483], ["Dy", 0.1874, 0.927, 0.8708], ["O", 0.1579, 0.6837, 0.7992], ["O", 0.9961, 0.0616, 0.777], ["Be", 0.6114, 0.8001, 0.8092], ["Be", 0.0965, 0.7312, 0.772], ["Dy", 0.6608, 0.1803, 0.678], ["O", 0.5085, 0.9891, 0.6495], ["O", 0.484, 0.5, 0.9641], ["O", 0.6675, 0.7214, 0.8325], ["O", 0.8334, 0.1833, 0.9636], ["O", 0.6197, 0.7038, 0.8943], ["O", 0.8814, 0.8247, 0.7036], ["Dy", 0.8723, 0.8522, 0.7518], ["Dy", 0.5349, 0.1859, 0.9343], ["Dy", 0.0726, 0.2592, 0.8659], ["O", 0.8363, 0.1671, 0.6519], ["O", 0.4201, 0.4713, 0.7593], ["O", 0.7968, 0.0039, 0.7288], ["Dy", 0.0753, 0.4227, 0.6772], ["Be", 0.1905, 0.9958, 0.6595], ["O", 0.495, 0.0036, 0.9647], ["O", 0.667, 0.8405, 0.962], ["O", 0.1811, 0.841, 0.962], ["O", 0.1734, 0.847, 0.6474], ["O", 0.3284, 0.0217, 0.9086], ["Dy", 0.3734, 0.871, 0.8157], ["Dy", 0.8058, 0.0223, 0.9352], ["O", 0.2133, 0.1487, 0.858], ["O", 0.1523, 0.6733, 0.9067], ["Dy", 0.9644, 0.2249, 0.7409], ["O", 0.0375, 0.213, 0.9124], ["O", 0.355, 0.6787, 0.7487], ["O", 0.8217, 0.5589, 0.7081], ["Dy", 0.8454, 0.4482, 0.7434], ["Dy", 0.4589, 0.2819, 0.8596], ["O", 0.3236, 0.1438, 0.6467], ["Dy", 0.4528, 0.6256, 0.8586], ["O", 0.4938, 0.1034, 0.8405], ["O", 0.0012, 0.5141, 0.9616], ["O", 0.439, 0.2708, 0.7186], ["Dy", 0.3665, 0.8449, 0.9325], ["Dy", 0.8702, 0.1206, 0.8084], ["Dy", 0.4364, 0.7868, 0.6786], ["O", 0.8217, 0.5879, 0.8966], ["Dy", 0.299, 0.2671, 0.6814], ["O", 0.6693, 0.8283, 0.6535], ["O", 0.7963, 0.2302, 0.7767], ["O", 0.6599, 0.3329, 0.6493], ["Dy", 0.8557, 0.4952, 0.8573], ["Dy", 0.1678, 0.1145, 0.9331], ["O", 0.2229, 0.497, 0.8812], ["O", 0.1742, 0.3189, 0.9639], ["O", 0.9749, 0.7272, 0.8455], ["O", 0.8609, 0.2842, 0.8542], ["Dy", 0.5919, 0.2146, 0.7943], ["O", 0.1969, 0.0021, 0.6947], ["O", 0.0377, 0.0027, 0.6482], ["O", 0.3765, 0.2008, 0.7755], ["O", 0.5201, 0.3471, 0.9037], ["O", 0.9898, 0.0009, 0.9625], ["O", 0.3463, 0.1678, 0.9634], ["O", 0.96, 0.7379, 0.7825], ["Dy", 0.8258, 0.799, 0.87], ["O", 0.0199, 0.9006, 0.9027], ["O", 0.4622, 0.9946, 0.7733], ["O", 0.3102, 0.6347, 0.6468], ["Be", 0.4633, 0.3395, 0.7512], ["O", 0.853, 0.2997, 0.7098], ["Dy", 0.6697, 0.0685, 0.8634], ["Dy", 0.1313, 0.4493, 0.9355], ["Be", 0.2296, 0.6463, 0.8814], ["O", 0.4127, 0.4278, 0.8327], ["O", 0.6639, 0.4099, 0.83], ["Dy", 0.5878, 0.5396, 0.7988], ["O", 0.1736, 0.3291, 0.6482], ["O", 0.5005, 0.9865, 0.7108], ["O", 0.8186, 0.6645, 0.9628], ["O", 0.3488, 0.7791, 0.8645], ["O", 0.4888, 0.4785, 0.6517], ["O", 0.6384, 0.4065, 0.7658], ["O", 0.5347, 0.6822, 0.711], ["Be", 0.4401, 0.5993, 0.7383], ["Dy", 0.6317, 0.5548, 0.9301], ["O", 0.0842, 0.2253, 0.7026], ["Dy", 0.6777, 0.6187, 0.6821], ["Dy", 0.3384, 0.03, 0.7326], ["O", 0.077, 0.4797, 0.7497], ["O", 0.6659, 0.3575, 0.9632]]}, "definitions": "The barrier for holes is the channel's valence edge less the insulator's, and that for electrons is the insulator's conduction edge less the channel's. By our own rule, the glass's valence edge passes over one filled level for every 20 anions, which in oxides usually puts it 0.2 to 0.7 eV under the highest, and with nitrogen can put it further. Its conduction edge passes over up to as many empty levels that are spread over fewer than ten atoms.", "run_times": ["r²SCAN and HSE06 on the channel's crystal in our DFT code (8 atoms): 8 s on 16 vCPUs (Intel Xeon).", "melt, quench and vibrations of the glass with PET-MAD, 6 runs (108 atoms): 1,762 to 3,429 s each on 4 vCPUs (AMD EPYC).", "r²SCAN relaxation of the glass in our DFT code, 6 runs (108 atoms): 103 to 550 s each on 16 vCPUs (AMD EPYC, Intel Xeon).", "levels of the glass in our DFT code, once with HSE06 and twice with dielectric-dependent PBE0, 6 runs (108 atoms): 233 to 528 s each on 16 vCPUs (AMD EPYC, Intel Xeon).", "melt and quench of the insulator on the channel with PET-MAD, 10 runs (276 atoms): 1,282 to 4,456 s each on 16 vCPUs (AMD EPYC).", "r²SCAN relaxation of the stack in our DFT code, 10 runs (372 atoms): 182 to 696 s each on 16 vCPUs (AMD EPYC, Intel Xeon)."]}